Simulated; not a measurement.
{"fragment": "Ta(NH3)Cp(CO)3", "formula": "TaC8H8NO3", "abbreviations": {"Cp": "cyclopentadienyl, C5H5"}, "face": "ε-TaN(10-11)", "about": "Part of a network of reactions for the thermal atomic layer deposition of TaN on itself. The slab was cut from the crystal at rev-vdW-DF2's lattice (a = 5.210, c = 2.913 Å), and is 9.2 Å thick, with its lowest 58% of atoms held and N outermost. In rev-vdW-DF2 it had the lowest surface energy of 12 endings with the film's own formula, of 4 low-index faces that aren't polar, each in its smallest cell. In rev-vdW-DF2's tests of this slab with Cl, CO and an adatom, a finer k-mesh than the energies' moved an energy of adsorption by up to 0.02 eV (0.7%), a wider cell (where the site was the same) by 0.006 eV (0.3%), and more held layers by 0.03 eV (1.1%), where the percentages are of those energies' mean size. Vibrations are taken on a rigid slab, so by the reduced mass the stretch of a bond to one of its N, other than H's, can be a quarter or more too low. The film is taken to be this form of the crystal, though it may grow in another, or be amorphous.", "method": "Plane-wave PAW DFT. rev-vdW-DF2 made the structures and vibrations, from starts that learned potentials proposed, and r²SCAN+rVV10, optB88-vdW and RPBE are single points on those structures. optB88-vdW is close kin to rev-vdW-DF2, so their agreement shows little, and RPBE has no dispersion, so it binds large fragments too weakly. A star marks what is adsorbed. Each fragment is alone in its cell on a clean face, where a film that grows is crowded and rough. Energies are electronic, with no zero-point energy unless they say so. The slab is Ta84N84, with its lowest 98 atoms held, in a cell of 1.96 nm² by 27.5 Å, with a dipole correction. Its k-mesh is 2×2 shifted for structures and 2×2 shifted for energies, which are extrapolated from a Gaussian smearing of 0.2 eV. Each energy had a search for lower electronic states. rev-vdW-DF2's also tested for a magnet, and the other methods have spin only where it found one. Free molecules and solids were relaxed in rev-vdW-DF2 too, in cells and meshes of their own, and each method has one cutoff for them and the slab. Atoms count as bonded within 1.22 times the sum of their covalent radii plus 0.1 Å, and hollows of different stacking aren't told apart. Wavenumbers are with the slab held still, so by the reduced mass the stretch of a bond to one of its atoms is too low, by up to about half where that atom is much the lighter.", "search": "The learned potential PET-MAD relaxed 112 starts, which were made by docking it at random sites. It then tried 96 changes to the lowest. Another learned potential relaxed 144 more starts. DFT relaxed 5 of the proposed structures. Its state came from none of those searches' starts, but from a second search or a saddle's descent.", "known_errors": ["Against 9 binding energies of H, O and small molecules on Ru, Rh and Ir, derived from measurements, the mean absolute error was 0.33 eV (29% of the mean size) in rev-vdW-DF2, 0.49 (43%) in r²SCAN+rVV10, 0.33 (29%) in optB88-vdW and 0.29 (25%) in RPBE. In rev-vdW-DF2, all of them were too strong. RPBE's error is mostly that of NH₃ and two alkanes, which it binds too weakly or not at all. In rev-vdW-DF2, 7 differences between them of over 0.2 eV (0.61 on average) were 25% off, and 100% had the right sign. So rev-vdW-DF2 missed our pass mark (0.2 eV and 25%, with differences under 50% off and 85% right in sign). Trends between faces are barely tested. No measured case had a halogen, a precursor or a large ligand, or was on Mo or a compound.", "In all 26 whole reactions that were checked against tabulated enthalpies (of metal halides, carbonyls and RuO₄), all four methods put the way from the gaseous precursor to the film too far uphill, by a mean 1.6 to 1.9 eV a molecule (47% to 57% of the mean size). Their spread doesn't show this error, and how it's shared among the steps is unknown.", "A random 75 early fragments were searched again, about three times as hard and from another seed. In rev-vdW-DF2 that found a state over 0.1 eV lower (3% of a mean formation energy) in 6 of them, by at most 0.8 eV. The larger ones among them had had about 50 to 65 starts on PET-MAD, where later ones have 112."], "first_starts_that_became_something_else_on_PET-MAD": {"Ta(OCCO)(NH3)Cp(CO)*": 10, "TaCp(CO)3* + NH3*": 3, "Ta(NH3)Cp(CO)2* + CO*": 3, "Ta(cyclo[CCHCHCHCH])(NH3)(CO)3* + H*": 2, "others": 6}, "formation_energy_eV": {"reaction": "Ta(solid) + 8 CH4(g) + 3 H2O(g) + NH3(g) → Ta(NH3)Cp(CO)3* + 16.5 H2(g)", "rev-vdW-DF2": 5.81, "r²SCAN+rVV10": 6.67, "optB88-vdW": 5.66, "RPBE": 10.47, "range": "4.81 eV, 67% of their mean size (1.01 eV without RPBE)", "signs": "agree"}, "in_rev-vdW-DF2": {"bonded": "Ta to 2 N and 4 Ta; C to 2 Ta (×4); C to 1 N and 2 Ta; C to 1 Ta (×2); O to 2 Ta; O to 1 Ta (×2); C to 1 N and 1 Ta", "bonds_to_the_slab_Å": {"Ta1–N(s)": [2.11, 2.24], "Ta1–Ta(s)": [2.82, 2.95, 3.3, 3.32], "C2–Ta(s)": [2.38, 2.39], "C4–Ta(s)": [2.34, 2.39], "C6–N(s)": [1.49], "C6–Ta(s)": [2.65, 2.68], "C8–Ta(s)": [2.42], "C10–Ta(s)": [2.41], "C12–Ta(s)": [2.24, 2.33], "O13–Ta(s)": [2.1, 2.31], "C14–Ta(s)": [2.1, 2.26], "O15–Ta(s)": [2.18], "C16–N(s)": [1.43], "C16–Ta(s)": [2.6], "O17–Ta(s)": [2.24]}, "own_bonds_Å": {"C2–C4": 1.52, "C4–C6": 1.59, "Ta1–C8": 2.38, "C6–C8": 1.58, "Ta1–C10": 2.51, "C2–C10": 1.53, "C8–C10": 1.51, "Ta1–C12": 2.11, "C12–O13": 1.4, "Ta1–C14": 2.59, "C14–O15": 1.29, "Ta1–C16": 2.18, "C16–O17": 1.27, "Ta1–N18": 2.31}, "bader_charge_e": -2.32, "bader_charges_e": {"Ta1": 2.0, "C2": -0.42, "C4": -0.47, "C6": 0.33, "C8": -0.43, "C10": -0.37, "C12": -0.43, "O13": -1.11, "C14": -0.11, "O15": -1.13, "C16": 0.82, "O17": -1.16, "N18": -1.07}, "work_function_eV": {"clean": 4.27, "with_it": 3.53}, "d_band_centre_of_the_bonded_atoms_when_clean_eV": 0.92, "largest_move_of_a_slab_atom_Å": 0.2, "wavenumbers_cm-1": "69 117 119 139 154 168 184 209 258 270 287 291 316 321 337 347 357 367 403 417 442 456 463 498 500 529 550 553 610 626 644 661 738 742 783 793 850 877 896 933 954 995 1025 1065 1151 1163 1216 1222 1235 1250 1268 1306 1402 1591 1608 2883 2884 2920 2945 3002 3306 3410 3454", "poses_and_their_eV_above_it_on_the_structures_mesh": [["Ta to 2 N and 4 Ta; C to 2 Ta (×4); C to 1 N and 2 Ta; C to 1 Ta (×2); O to 2 Ta; O to 1 Ta (×2); C to 1 N and 1 Ta", 0.0], ["Ta to 1 N and 3 Ta; C to 3 Ta (×2); O to 1 Ta; C to 2 Ta; O to 2 Ta (×2)", 0.05], ["Ta to 1 Ta; C to 2 Ta (×2); O to 1 Ta (×2); O to 2 Ta; C to 1 N and 2 Ta", 0.7]], "structure_Å": "Ta1 0.00 0.00 1.11; C2 -1.40 3.67 1.07; H3 -2.18 4.06 1.76; C4 -0.18 4.55 0.86; H5 -0.15 5.46 1.47; C6 1.12 3.69 1.21; H7 1.61 4.15 2.09; C8 0.56 2.26 1.61; H9 1.02 1.99 2.57; C10 -0.94 2.29 1.55; H11 -1.53 2.01 2.43; C12 2.08 -0.19 0.81; O13 3.08 0.78 0.71; C14 -2.33 -1.04 0.66; O15 -3.35 -0.87 1.43; C16 -0.16 -2.15 1.38; O17 -0.41 -3.37 1.66; N18 -0.70 -0.06 3.31; H19 -1.70 -0.30 3.29; H20 -0.22 -0.83 3.78; H21 -0.59 0.78 3.89; Ta(s) -1.42 -1.12 -1.22; Ta(s) 2.04 -1.67 -0.87; Ta(s) -1.78 2.13 -0.71; N(s) -0.30 0.70 -0.86; Ta(s) 1.60 1.68 -0.50; N(s) 0.17 -1.94 0.00; Ta(s) -1.95 5.36 -0.53; Ta(s) 0.75 4.46 -1.29; N(s) 2.13 3.61 0.11; Ta(s) 4.37 0.69 -1.20; Ta(s) -4.05 -0.13 -0.49; Ta(s) -0.38 -3.93 -0.51"}, "doubts": ["Some of these results are doubtful; see the notes after them."], "notes_on_the_results": {"doubts": ["In DFT 2 of its 5 starts didn't stay whole, and the lowest of those became Ta(NH3)(CO)3* + (Cp)*, so this minimum may be a high and short-lived one, whose energy is no guide to how strongly the face binds it."]}, "run_times": ["a search for a fragment's poses with the learned potential PET-MAD (189 atoms): 1,525 s on 16 vCPUs (AMD EPYC).", "relaxations with a learned potential, and not DFT (189 atoms): 49 s on one shared H100.", "rev-vdW-DF2 relaxation of a slab, 6 runs (168 to 189 atoms): 202 to 9,830 s each on 16 vCPUs (AMD EPYC, Intel Xeon).", "a run of the DFT code that needed more memory, 3 runs (168 to 189 atoms): 312 to 461 s each on 16 vCPUs (AMD EPYC, Intel Xeon).", "rev-vdW-DF2 single point on a slab, with a search for lower electronic states, 3 runs (168 to 189 atoms): 612 to 890 s each on 32 vCPUs (AMD EPYC, Intel Xeon).", "r²SCAN+rVV10 single point on a slab, with a search for lower electronic states, 2 runs (168 to 189 atoms): 729 to 1,000 s each on 16 vCPUs (Intel Xeon).", "optB88-vdW single point on a slab, with a search for lower electronic states, 2 runs (168 to 189 atoms): 222 to 496 s each on 16 vCPUs (AMD EPYC, Intel Xeon).", "RPBE single point on a slab, with a search for lower electronic states, 2 runs (168 to 189 atoms): 152 to 431 s each on 16 vCPUs (AMD EPYC, Intel Xeon).", "rev-vdW-DF2 single point on a slab, with a search for lower electronic states (168 atoms): 192 s on 16 vCPUs (AMD EPYC).", "rev-vdW-DF2 force constants of an adsorbate by finite differences in the DFT code, 4 runs (189 atoms): 3,002 to 3,980 s each on 16 vCPUs (AMD EPYC, Intel Xeon)."]}